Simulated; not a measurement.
{"formula": "PrTaO4", "space_group": "P2_1/c", "property": "refractive index and optical absorption", "method": {"name": "r²SCAN by independent particles, moved to HSE06's gap, without excitons, local fields, phonons or spin–orbit coupling", "program": "our DFT code"}, "notes": ["The 4f electrons of Pr are held in the core, so every transition from or to them is missing, and the real crystal can absorb light below these onsets.", "The onsets share the error of HSE06's gap. In our tests on 35 oxides of early transition metals to which it gave over 4 eV, HSE06's gap was always wider than the measured one, mostly an edge of absorption, by 1.0 eV on average.", "The remaining notes are on the crystal's structure and ground state.", "A real form can lie above another if it is made at high pressure or temperature. DFT can also misrank two forms, as r²SCAN puts rutile above anatase, and hcp Co above bcc.", "Pr is calculated as trivalent, with its 4f electrons held in the core, so their moment and levels are left out. Its PAW file is pslibrary's, regenerated with an added f projector that was set by agreement with VASP.", "Pr's filled 4f level can really lie above the anions' bands, and narrow the gap greatly.", "The gap in r²SCAN is usually too narrow, unless a real 4f level lies inside it.", "The ground state's values with spin–orbit coupling are our DFT code's without it, plus the changes that VASP finds in r²SCAN, since our DFT code can't add it with our PAW files that hold 4f electrons in the core."], "caution": "Some of these results are doubtful; see the notes after them.", "structure": {"cell": {"a": 7.638, "b": 5.536, "c": 7.766, "beta": 100.51}, "sites": [["Pr", "4e", 0.1544, 0.2236, 0.4008], ["Ta", "4e", 0.334, 0.7324, 0.195], ["O", "4e", 0.1176, 0.5161, 0.17], ["O", "4e", 0.1684, 0.5107, 0.6321], ["O", "4e", 0.3336, 0.6562, 0.9457], ["O", "4e", 0.443, 0.0896, 0.7946]], "relaxed_in": "r²SCAN", "starting_structure": "a calculated one from the Materials Project"}, "values": {"refractive_index_at_long_wavelengths": 2.09, "electronic_permittivity": 4.35, "refractive_index_at_589_nm": 2.13, "refractive_index_at_589_nm_by_polarisation": {"at 38° from a": 2.11, "at 48° from c": 2.14, "along b": 2.15}, "birefringence_at_long_wavelengths": 0.038, "birefringence_at_589_nm": 0.039, "abbe_number": 34, "onset_of_direct_absorption_at_1_per_μm_eV": 5.31, "onset_above_band_gap_eV": 0.13, "onset_of_direct_absorption_at_10_per_μm_eV": 5.58, "direct_absorption_at_589_nm_per_μm": 0, "efficiency_of_an_ideal_solar_cell_0.5_μm_thick_by_direct_absorption_percent": 0.0}, "ground_state": {"method": "r²SCAN", "program": "our DFT code", "energy_above_hull_meV_per_atom": 14, "magnetic_order_without_4f_moments": "none"}, "notes_on_the_results": {"notes": ["Every transition is moved up by 1.07 eV, which makes the least direct gap 5.30 eV, as in HSE06. The band gap in HSE06 is 5.18 eV, and without phonons nothing is absorbed between the two.", "The transition across r²SCAN's least direct gap, at Γ, is weak: its Kane energy 2|p|²/m is 0.31 eV, as a mean over polarisations. The first transition at that point whose mean Kane energy is 1 eV or more lies 0.66 eV higher.", "The polarisations' onsets lie close together: their spread, from where one reaches 1 per μm to where all do, is 0.04 eV.", "Up to 12 eV, the mean ε₂, smoothed, has peaks of 6.4 at 7.3 eV and 5.5 at 9.8 eV.", "Spin–orbit coupling, which is left out, narrows the least direct gap by an estimated 0.09 eV, and may move the onsets by as much.", "The remaining notes are on the crystal's structure and ground state.", "The crystal lies 14 meV per atom above another structure of this formula, one built by analogy with a form of NdTaO₄, in space group P2/c."], "on_the_method": {"known_error": "We have no test with 4f electrons held in the core, and in our tests on 54 other crystals with direct gaps over 1.2 eV, it missed the refractive index measured below the gap by 3% on average."}}, "run_times": {"this_property": ["Our DFT code, HSE06 single point with band energies (24 atoms, 18 k-points, bands at 8 k-points): 3.2 min on 16 vCPUs (Intel Xeon).", "Our DFT code, r²SCAN single point with independent-particle optics, 2 runs (24 atoms, 54 k-points): 38 s (1 k-point for the optics, 81 empty bands) and 14 min (111 empty bands) on 4 vCPUs (AMD EPYC).", "Together these used 1.8 vCPU-hours."]}}